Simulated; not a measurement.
{"formula": "Cs2GeCl6", "space_group": "Fm-3m", "property": "point defect", "of": {"defect": "Cl vacancy"}, "method": {"name": "DD-RSH-CAM supercell at one k-point, with the atoms held where r²SCAN+rVV10 left them after a search in PBEsol, and corrected for its size", "program": "VASP 6.6.1, with our DFT code for the band gap and the permittivities, and pydefect 0.10.1 for the correction", "known_error": "Seven anion vacancies' levels were 0.2 eV from measured ones on average."}, "notes": ["Charges from +1 to −1 were calculated, in a supercell of 54 atoms whose images lie 12.4 Å apart. There, at one mean-value k-point, away from Γ, VASP relaxed five defect structures with PBEsol, and then, with r²SCAN+rVV10, the best at each charge that the defect held. A relaxation stops, often at its first step in the second functional, once it is predicted to gain under 4 meV more in the first or 8 meV in the second, and that gain is counted. One that runs out of steps may have up to 50 meV left. The size correction (after Kumagai and Oba) uses a static permittivity of 5.0.", "The remaining notes are on the crystal's structure and ground state.", "The gap of a halide in r²SCAN+rVV10 is typically 25 to 35% too narrow, by our tests."], "caution": "Some of these results are doubtful; see the notes after them.", "values": {"host_band_gap_eV": 5.5, "stable_charges": [1, 0, -1], "transition_levels": [{"charges": "+1/0", "above_valence_band_eV": 4.22, "below_conduction_band_eV": 1.28}, {"charges": "0/-1", "above_valence_band_eV": 4.52, "below_conduction_band_eV": 0.97}]}, "structure": {"cell": {"a": 10.147}, "sites": [["Cs", "8c", 0.25, 0.25, 0.25], ["Ge", "4a", 0, 0, 0], ["Cl", "24e", 0.2281, 0, 0]], "relaxed_in": "r²SCAN+rVV10", "starting_structure": "a measured one from the Crystallography Open Database"}, "ground_state": {"method": "r²SCAN+rVV10", "program": "our DFT code", "energy_above_hull_meV_per_atom": 0, "magnetic_order": "none"}, "notes_on_the_results": {"notes": ["VASP then ran DD-RSH-CAM on three of the defect's structures and on the perfect cell, with the atoms held. Those are the states that were stable in r²SCAN or might become so, and the hybrid hasn't tested any other charge. The valence-band top is the perfect cell's highest level, moved by r²SCAN's step from its k-point to the true top, and the gap of 5.5 eV is DD-RSH-CAM's by our DFT code. DD-RSH-CAM's share of exact exchange falls from 100% at short range to 35% at long range, which is the inverse of the crystal's electronic permittivity, and is half way between at 0.4 Å.", "As the Fermi level rises through the gap, the defect's charge goes from +1 to 0, then −1. (+1/0) lies 4.22 eV above the valence-band top and 1.28 eV below the conduction-band bottom. (0/−1) lies 4.52 eV above the valence-band top and 0.97 eV below the conduction-band bottom.", "Counting from the valence-band top, the study from r²SCAN+rVV10's energies, in HSE06's gap of 3.5 eV, has (+1/0) at 2.53 eV; (0/−1) at 3.08 eV. That puts (+1/0) 0.93 eV and (0/−1) 0.38 eV below HSE06's conduction-band bottom.", "At a charge of +1, its nearest Ge (at first 2.32 Å away) moves about 0.35 Å outwards. At a charge of 0, with one unpaired electron and 96% of the atoms' spin on one Ge and four Cl, its nearest Ge (at first 2.32 Å away) moves about 0.15 Å outwards. At a charge of −1, its nearest Ge (at first 2.32 Å away) moves about 0.1 Å inwards.", "In the study in r²SCAN, the last electron at a charge of −1 is bound hardly more deeply, if at all, than one that traps itself in the perfect crystal, which gains 0.39 eV with its self-interaction avoided. So it may belong or pass to the host, and that charge may not be stable."]}, "run_times": {"this_property": ["Our DFT code, r²SCAN DFPT permittivity and Born charges with their ground state (9 atoms, 4×4×4 k-mesh, further k-points of its own for the field's response): 16 s on 4 vCPUs (AMD EPYC).", "Our DFT code, RPA@r²SCAN dielectric matrix at one q-point with its ground state (9 atoms, 4 k-points, 1,090 empty bands, 150 eV screening cutoff): 34 s on 16 vCPUs (Intel Xeon).", "Our DFT code, DD-RSH-CAM single point (9 atoms, 4×4×4 k-mesh): 36 s on 16 vCPUs (Intel Xeon).", "Our DFT code, r²SCAN single point, 2 runs (9 atoms): 6 s (4×4×4 k-mesh) and 7 s (6×6×6 k-mesh) on 4 vCPUs (AMD EPYC).", "Our DFT code, r²SCAN single point with band energies, 2 runs (9 atoms, 4×4×4 k-mesh): 6 s (bands at 20 k-points) and 6 s (bands at 2 k-points) on 4 vCPUs (AMD EPYC).", "Our DFT code, HSE06 single point (9 atoms, 4×4×4 k-mesh): 11 s on 16 vCPUs (AMD EPYC).", "Our DFT code, r²SCAN single point with band energies (9 atoms, 4×4×4 k-mesh, bands at 4 k-points): 7 s on 4 vCPUs (Intel Xeon).", "Our DFT code, r²SCAN DFPT Γ-point phonons, permittivity and Born charges with their ground state (9 atoms, 4×4×4 k-mesh, further k-points of its own for the field's response): 11 s on 16 vCPUs (AMD EPYC).", "pydefect, finite-size charge corrections, 6 runs: 2 to 4 s each on 4 vCPUs, summing to 17 s.", "Its runs, timed or not, include those on the perfect crystal, and the semilocal search for the defect's structures."]}}